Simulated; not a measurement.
{"formula": "Ba3Sn2P4", "space_group": "P2_1/c", "property": "doping limits", "method": {"name": "r²SCAN+rVV10 supercells of the charged native defects, at one k-point, corrected for their size, and set against HSE06's band edges", "program": "VASP 6.6.1, with our DFT code for the band edges and the permittivity, and pydefect 0.10.1 for the correction", "known_error": "Where two crystals' limits differed by 0.75 eV or more, the one with the lower value had reached the higher measured carrier density in 26 of 26 p-type pairs, mostly against three oxides, and 36 of 47 n-type ones, and in wide gaps the limits can be too hopeful by 0.7 eV or more."}, "notes": ["A limit is the Fermi level at which the first of these native defects costs nothing, and says nothing of whether a dopant dissolves or is shallow."], "caution": "The crystal's structure or ground state is in some doubt; see the notes after the results.", "values": {"host_band_gap_eV": 1.34, "p_type_limit_above_valence_band_eV": -0.17, "n_type_limit_below_conduction_band_eV": -0.36, "growth_for_these_limits": "the best for each doping"}, "structure": {"cell": {"a": 7.906, "b": 19.331, "c": 7.878, "beta": 112.82}, "sites": [["Ba", "4e", 0.1813, 0.1955, 0.0515], ["Ba", "4e", 0.233, 0.0614, 0.5481], ["Ba", "4e", 0.2968, 0.688, 0.9302], ["Sn", "4e", 0.2276, 0.5055, 0.5542], ["Sn", "4e", 0.3542, 0.6203, 0.413], ["P", "4e", 0.0268, 0.5571, 0.7099], ["P", "4e", 0.0694, 0.6793, 0.1989], ["P", "4e", 0.4421, 0.1897, 0.8166], ["P", "4e", 0.4688, 0.072, 0.2811]], "relaxed_in": "r²SCAN+rVV10", "starting_structure": "a measured one from the Crystallography Open Database"}, "ground_state": {"method": "r²SCAN+rVV10", "program": "our DFT code", "energy_above_hull_meV_per_atom": 0, "magnetic_order": "none"}, "notes_on_the_results": {"notes": ["The limits are from vacancies of Ba, Sn and P; the vacancy of a whole Sn₂ group; interstitial Ba, Sn and P; the antisites Ba on Sn, Ba on P, Sn on Ba, Sn on P, P on Ba and P on Sn. Of the sites of P, only three were calculated. Net charges are in brackets, with any spin. The elements' usual charges are no guide here, so each is taken with its electrons paired at growing charges of both signs, up to one that is too great for it, and beyond 4 only as far as its ions' full charges lead. One that involves only Ba keeps its usual charge, though. Unpaired electrons are tried where one of those states has a level for them. A listed state needn't be the defect's stable one anywhere in the gap, and at a high charge may include carriers that the host traps beside it. A defect that rebuilds its bonds in a way that wasn't calculated may cost less, which would make a limit too hopeful. No group was calculated as an interstitial. The supercell has 108 atoms, and its images lie 13.1 Å apart. There, at one mean-value k-point, away from Γ, VASP relaxed 284 defect structures with PBEsol, and then, with r²SCAN+rVV10, each defect's best at each charge that it held. A relaxation stops, often at its first step in the second functional, once it is predicted to gain under 4 meV more in the first or 8 meV in the second, and that gain is counted. One that runs out of steps may have up to 50 meV left. The size correction (after Kumagai and Oba) uses a static permittivity of 16.8 to 18.2 by axis.", "Aligned by the mean electrostatic potential, HSE06's valence-band top lies 0.23 eV below r²SCAN+rVV10's, and its conduction-band bottom 0.18 eV above r²SCAN+rVV10's, whose gap is 0.94 eV with the supercell's settings. These values leave out spin–orbit coupling, which hardly changes the ground state's gap. The chemical potentials are bounded by the crystal's competing phases, calculated in our DFT code with r²SCAN+rVV10 at 0 K. Any lower form of its own formula is ignored.", "p-type limit: −0.17 eV, counted from the valence-band top into the gap, and so inside the band. Only with the Fermi level there would the P vacancy (+), interstitial Sn (4+) and P on Sn (+) cost nothing. By HSE06's edges that is too near the edge to tell whether p-type doping is hindered. This is in the growth that favours p-type doping most, with chemical potentials, counted from the elements at 0 K, of −2.24 eV for Ba, −0.02 eV for Sn and −0.48 eV for P.", "In that growth, with the Fermi level at the valence-band top, the formation energies, in the order in which the donors would pin it, are 0.17 eV for the P vacancy (+), 0.68 eV for interstitial Sn (4+), 0.17 eV for P on Sn (+), 0.64 eV for interstitial P (3+), 0.80 eV for interstitial Sn (3+, spin 1/2), 0.53 eV for the Sn vacancy (2+), 0.79 eV for interstitial P (2+, spin 1/2), 0.88 eV for interstitial Sn (2+), 0.91 eV for Sn on Ba (2+), 1.53 eV for P on Ba (3+), 0.56 eV for Sn on Ba (+, spin 1/2), 1.94 eV for Ba on P (3+), 3.41 eV for Ba on P (5+), 2.14 eV for Sn on P (3+), 1.43 eV for P on Ba (2+, spin 1/2), 2.90 eV for Ba on P (4+, spin 1/2), 0.98 eV for interstitial P (+), 1.04 eV for Sn on P (+), 2.15 eV for Ba on Sn (2+), 2.28 eV for interstitial Ba (2+), 2.53 eV for Ba on P (2+, spin 1/2), 1.57 eV for P on Ba (+), 1.85 eV for interstitial Sn (+, spin 1/2), 1.98 eV for Ba on Sn (+, spin 1/2), 2.88 eV for Ba on P (+) and 8.97 eV for the Sn₂ vacancy (2+). Where a defect costs more at a greater charge, by these energies it never takes that charge with the Fermi level in the gap. Around the P vacancy (+), its nearest Sn (at first 2.50 Å away) moves about 0.25 Å inwards.", "n-type limit: −0.36 eV, counted from the conduction-band bottom into the gap, and so inside the band. Only with the Fermi level there would the Sn vacancy (4−) and the P vacancy (−) cost nothing. This is in the growth that favours n-type doping most, with chemical potentials, counted from the elements at 0 K, of −2.17 eV for Ba, 0.00 eV for Sn and −0.54 eV for P, in equilibrium with elemental Sn.", "In that growth, with the Fermi level at the conduction-band bottom, the formation energies, in the order in which the acceptors would pin it, are 1.43 eV for the Sn vacancy (4−), 0.36 eV for the P vacancy (−), 1.44 eV for the Sn vacancy (3−, spin 1/2), 0.60 eV for Sn on P (−), 1.92 eV for P on Sn (3−), 1.36 eV for the Ba vacancy (2−), 4.65 eV for the Sn₂ vacancy (6−), 1.61 eV for P on Sn (2−, spin 1/2), 4.34 eV for the Sn₂ vacancy (5−, spin 1/2), 1.79 eV for Sn on Ba (2−), 1.80 eV for the Sn vacancy (2−), 2.74 eV for P on Ba (3−), 2.00 eV for Ba on Sn (2−), 4.36 eV for the Sn₂ vacancy (4−, spin 1), 2.37 eV for interstitial Sn (2−), 4.83 eV for interstitial Sn (4−), 1.23 eV for P on Sn (−), 1.26 eV for interstitial P (−), 2.63 eV for P on Ba (2−, spin 1/2), 1.45 eV for Sn on Ba (−, spin 1/2), 4.78 eV for the Sn₂ vacancy (3−, spin 1/2), 1.85 eV for Ba on Sn (−, spin 1/2), 2.18 eV for P on Ba (−), 2.54 eV for the Sn vacancy (−, spin 1/2), 5.37 eV for the Sn₂ vacancy (2−, spin 2), 3.79 eV for Ba on P (−) and 6.52 eV for the Sn₂ vacancy (−, spin 1/2). Where a defect costs more at a greater charge, by these energies it never takes that charge with the Fermi level in the gap. Around the Sn vacancy (4−), one Sn atom nearby moves 2.2 Å, into the empty site (so that the vacancy is then on that atom's site), and then has 3 P at 2.66 to 2.93 Å.", "The Sn vacancy (4+), the Sn vacancy (3+), the P vacancy (3+), the P vacancy (2+), the Sn₂ vacancy (4+), the Sn₂ vacancy (3+), the Sn₂ vacancy (+), Ba on Sn (4+), Ba on Sn (3+), Sn on Ba (4+), Sn on Ba (3+), Sn on P (5+), Sn on P (2+), Sn on P (4+), P on Sn (3+) and P on Sn (2+) are left out, since each doesn't hold that charge here, and takes electrons from the valence band or from distant atoms. The P vacancy (3−), the P vacancy (2−), the Sn₂ vacancy (8−), the Sn₂ vacancy (7−), interstitial Sn (−), interstitial Sn (3−), interstitial P (3−), interstitial P (2−), Ba on Sn (4−), Ba on Sn (3−), Ba on P (3−), Ba on P (2−), Sn on Ba (4−), Sn on Ba (3−), Sn on P (3−), Sn on P (2−), P on Ba (5−), P on Ba (4−), P on Sn (5−) and P on Sn (4−) are left out, since each doesn't hold that charge here, and gives electrons to the conduction band or to distant atoms. Whether a defect holds a charge was tested only in PBEsol or r²SCAN, so a state that is left out might be held with the Fermi level between r²SCAN's band edge and HSE06's. Both limits lie beyond r²SCAN's own band edges, so such a state could pin the Fermi level sooner. A hole or an electron in a wide orbital that is made of a band's own states is taken to move with that band's edge from r²SCAN to HSE06. The formation energies above include that change, which is 1.37 eV for the Sn₂ vacancy (2+), 0.46 eV for Ba on Sn (2+), 0.23 eV for Ba on Sn (+, spin 1/2), 0.46 eV for Ba on P (5+), 0.23 eV for Ba on P (4+, spin 1/2), 0.46 eV for Sn on Ba (2+), 0.91 eV for Sn on P (3+), 0.23 eV for the Sn₂ vacancy (−, spin 1/2), 1.07 eV for interstitial Sn (4−), 0.18 eV for Ba on Sn (−, spin 1/2), 0.36 eV for Sn on Ba (2−) and 0.18 eV for Sn on Ba (−, spin 1/2).", "The remaining notes are on the crystal's structure and ground state.", "At its size, the gap in r²SCAN+rVV10 is typically 20 to 40% too narrow, by our tests, and can be under half the real one."]}, "run_times": {"this_property": ["Our DFT code, r²SCAN single point (36 atoms, 10 k-points): 37 s on 4 vCPUs (AMD EPYC).", "Our DFT code, r²SCAN single point (36 atoms, 48 k-points): 29 s on 16 vCPUs (AMD EPYC).", "Our DFT code, r²SCAN single point with band energies, 3 runs (36 atoms, 10 k-points): from 17 s (bands at 10 k-points) to 42 s (bands at 43 k-points) on 16 vCPUs (AMD EPYC), summing to 78 s.", "Our DFT code, HSE06 single point with band energies (36 atoms, 6 k-points, bands at 3 k-points): 5.1 min on 32 vCPUs (AMD EPYC).", "Our DFT code, r²SCAN single point with band energies (36 atoms, 20 k-points, bands at 4 k-points): 21 s on 16 vCPUs (AMD EPYC).", "Our DFT code, r²SCAN DFPT Γ-point phonons, permittivity and Born charges with their ground state (36 atoms, 24 k-points, further k-points of its own for the field's response): 8.5 min on 16 vCPUs (AMD EPYC).", "pydefect, finite-size charge corrections, 345 runs: 2 to 4 s each on 4 vCPUs, summing to 17 min.", "Its runs, timed or not, include those on the perfect crystal, and any on an element, but not those behind its hull of competing phases."]}}